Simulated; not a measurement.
{"formula": "Ba2P6O17", "space_group": "P2_1", "property": "Bader charges", "method": {"name": "r²SCAN, with Bader's analysis of the density", "program": "our DFT code", "known_error": "In our tests on over 100 crystals, our DFT code's and VASP's mean charges of an element differed by 0.01 e in the median, and by about 0.3 e at most, in perchlorates, where our DFT code's match a calculation with all the electrons."}, "notes": ["Sites are numbered by element in the order of the structure's list, and are given only where an element's atoms differ by 0.05 e or more.", "A Bader charge is not an oxidation state: in a salt it's usually smaller, and in an alloy it also counts how the atoms share the space.", "Our own script averages the atoms' charges, and gives any maximum of the density on a bond between two like atoms of a non-metal or metalloid to those atoms.", "The remaining notes are on the crystal's structure and ground state.", "The gap in r²SCAN is typically 20 to 30% too narrow, by our tests."], "caution": "The crystal's structure or ground state is in some doubt; see the notes after the results.", "structure": {"cell": {"a": 7.388, "b": 13.424, "c": 7.46, "beta": 105.64}, "sites": [["Ba", "2a", 0.1148, 0, 0.2639], ["Ba", "2a", 0.163, 0.2163, 0.7048], ["P", "2a", 0.009, 0.7818, 0.8253], ["P", "2a", 0.0643, 0.4972, 0.2775], ["P", "2a", 0.3864, 0.6918, 0.8448], ["P", "2a", 0.3905, 0.4778, 0.8564], ["P", "2a", 0.3994, 0.7827, 0.4983], ["P", "2a", 0.4789, 0.4688, 0.2765], ["O", "2a", 0.0383, 0.3805, 0.3032], ["O", "2a", 0.0188, 0.2998, 0.9891], ["O", "2a", 0.0595, 0.5474, 0.4532], ["O", "2a", 0.0618, 0.0365, 0.8984], ["O", "2a", 0.0813, 0.1991, 0.2996], ["O", "2a", 0.2039, 0.821, 0.4327], ["O", "2a", 0.2272, 0.4104, 0.7952], ["O", "2a", 0.2374, 0.7727, 0.8556], ["O", "2a", 0.2759, 0.5082, 0.2533], ["O", "2a", 0.2939, 0.5879, 0.8676], ["O", "2a", 0.3691, 0.0316, 0.6132], ["O", "2a", 0.3971, 0.6903, 0.6374], ["O", "2a", 0.4319, 0.2077, 0.0205], ["O", "2a", 0.4638, 0.9859, 0.2433], ["O", "2a", 0.4726, 0.3598, 0.3478], ["O", "2a", 0.4964, 0.4574, 0.0725], ["O", "2a", 0.4905, 0.2532, 0.6297]], "relaxed_in": "r²SCAN", "starting_structure": "a calculated one from the Materials Project"}, "values": {"mean_charges_e": {"Ba": 1.74, "P": 3.87, "O": -1.57}, "charges_of_unlike_sites_e": {"P1": 3.85, "P2": 3.86, "P3": 3.89, "P4": 3.86, "P5": 3.85, "P6": 3.9, "O1": -1.61, "O2": -1.54, "O3": -1.55, "O4": -1.56, "O5": -1.56, "O6": -1.56, "O7": -1.55, "O8": -1.6, "O9": -1.62, "O10": -1.6, "O11": -1.53, "O12": -1.6, "O13": -1.53, "O14": -1.54, "O15": -1.61, "O16": -1.61, "O17": -1.53}, "mean_basin_volumes_Å3": {"Ba": 24.5, "P": 3.0, "O": 16.9}}, "ground_state": {"method": "r²SCAN", "program": "our DFT code", "energy_above_hull_meV_per_atom": 0, "magnetic_order": "none"}, "notes_on_the_results": {"notes": ["The remaining notes are on the crystal's structure and ground state.", "Learned potentials relaxed some other structures of this formula and put them higher, and DFT didn't calculate them, so one may still be lower."]}, "run_times": {"this_property": ["Our DFT code, r²SCAN single point with Bader charges (50 atoms, 60 k-points): 62 s on 16 vCPUs (AMD EPYC)."]}}